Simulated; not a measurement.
{"formula": "Ca4Bi6O13", "space_group": "Amm2", "property": "Bader charges", "method": {"name": "r²SCAN, with Bader's analysis of the density", "program": "our DFT code", "known_error": "In our tests on over 100 crystals, our DFT code's and VASP's mean charges of an element differed by 0.01 e in the median, and by about 0.3 e at most, in perchlorates, where our DFT code's match a calculation with all the electrons."}, "notes": ["Sites are numbered by element in the order of the structure's list, and are given only where an element's atoms differ by 0.05 e or more.", "A Bader charge is not an oxidation state: in a salt it's usually smaller, and in an alloy it also counts how the atoms share the space.", "Our own script averages the atoms' charges, and gives any maximum of the density on a bond between two like atoms of a non-metal or metalloid to those atoms.", "The values leave out spin–orbit coupling.", "The remaining notes are on the crystal's structure and ground state.", "With spin–orbit coupling a gap in r²SCAN is usually too narrow, so it needn't be nearer the real one than the gap without."], "values": {"mean_charges_e": {"Ca": 1.59, "Bi": 1.78, "O": -1.31}, "charges_of_unlike_sites_e": {"Bi1": 1.74, "Bi2": 1.82, "Bi3": 1.79, "O1": -1.24, "O2": -1.35, "O3": -1.33, "O4": -1.33, "O5": -1.29}, "mean_basin_volumes_Å3": {"Ca": 12.0, "Bi": 21.2, "O": 15.3}}, "structure": {"cell": {"a": 7.229, "b": 17.476, "c": 5.935}, "sites": [["Ca", "8f", 0.2469, 0.2147, 0], ["Bi", "4c", 0.2722, 0, 0.0705], ["Bi", "4d", 0, 0.1118, 0.5495], ["Bi", "4e", 0.5, 0.1137, 0.5578], ["O", "2a", 0, 0, 0.1677], ["O", "4d", 0, 0.217, 0.7157], ["O", "4e", 0.5, 0.2203, 0.7059], ["O", "8f", 0.2432, 0.1536, 0.3559], ["O", "8f", 0.267, 0.0895, 0.84]], "relaxed_in": "r²SCAN", "starting_structure": "a calculated one from the Alexandria database"}, "ground_state": {"method": "r²SCAN", "program": "our DFT code", "energy_above_hull_meV_per_atom": 4, "magnetic_order": "none"}, "notes_on_the_results": {"notes": ["The remaining notes are on the crystal's structure and ground state.", "Without spin–orbit coupling, a wide gap in r²SCAN of an oxide of Bi is typically within about 10% of the measured edge of absorption."]}, "run_times": {"this_property": ["Our DFT code, r²SCAN single point with Bader charges (23 atoms, 120 k-points): 19 s on 16 vCPUs (AMD EPYC)."]}}